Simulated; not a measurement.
{"formula": "C15H21N2P", "space_group": "P-1", "property": "orbital make-up of the electronic states", "method": {"name": "r²SCAN+rVV10, with Löwdin's projections of the states", "program": "our DFT code", "known_error": "In our tests on 61 crystals, our DFT code and VASP agreed within 0.05 eV on a centre and 1 point on a share nine times in ten, but another choice of orbitals often changes a share by 10 to 60% of itself, and typically moves a centre by 0.1 eV, or by 0.3 for an early metal's d and 0.7 for a metal's p."}, "notes": ["Our DFT code projects the states on free atoms' orbitals, made orthogonal by Löwdin's method, and our own script averages over energy, so counts and shares are approximate.", "A shell's centre is the mean energy of the middle 80% of its filled states, over all its element's atoms, and its marks are the means around their 10% and 90% points. Its count includes its share of the bonds, so a formally empty shell has one too.", "What a shell has below the lowest energy that is counted, as in the 2s bands of N, O and F, is left out, so its count can be short.", "Energies are from the valence-band top, and states are counted down to −12 eV. A shell may have gaps between its marks, so its centre is a mean and needn't be a level. Weight in a distant band can pull a mark far out, and the centre too.", "The shares of the highest filled and the lowest empty state are means over any states that are degenerate with them. Those within 0.3 eV can differ, since a flatter band nearby can outweigh that state.", "The rest of the states lies in shells that aren't named, such as most elements' outer s, or in no orbital, as between the atoms.", "The remaining notes are on the crystal's structure and ground state.", "In a crystal of molecules, the gap in r²SCAN+rVV10 was typically 35 to 45% narrower than by G₀W₀ in our tests."], "structure": {"cell": {"a": 8.116, "b": 8.581, "c": 11.619, "alpha": 109.27, "beta": 93.78, "gamma": 107.49}, "sites": [["C", "2i", -0.0174, 0.201, 0.1869], ["C", "2i", 0.0025, 0.3154, 0.3084], ["C", "2i", 0.0323, 0.8974, 0.3259], ["C", "2i", 0.1077, 0.2363, 0.1147], ["C", "2i", 0.1184, 0.443, 0.8665], ["C", "2i", 0.1493, 0.4684, 0.3556], ["C", "2i", 0.2433, 0.3734, 0.6356], ["C", "2i", 0.2582, 0.3888, 0.1624], ["C", "2i", 0.2746, 0.5064, 0.2839], ["C", "2i", 0.3731, 0.0072, 0.6446], ["C", "2i", 0.3901, 0.1049, 0.7715], ["C", "2i", 0.453, 0.881, 0.6056], ["C", "2i", 0.4279, 0.0556, 0.1835], ["C", "2i", 0.4942, 0.0712, 0.8562], ["C", "2i", 0.4481, 0.1531, 0.3095], ["H", "2i", 0.0108, 1.0064, 0.3965], ["H", "2i", 0.0176, 0.4784, 0.825], ["H", "2i", 0.0967, 0.7147, 0.6366], ["H", "2i", 0.07, 0.3905, 0.9362], ["H", "2i", 0.0925, 0.9455, 0.2575], ["H", "2i", 0.1329, 0.9168, 0.8517], ["H", "2i", 0.1219, 0.8498, 0.3678], ["H", "2i", 0.0915, 0.1464, 0.0201], ["H", "2i", 0.1367, 0.4057, 0.5979], ["H", "2i", 0.1672, 0.5607, 0.4496], ["H", "2i", 0.2356, 0.5594, 0.9104], ["H", "2i", 0.2795, 0.2823, 0.5598], ["H", "2i", 0.2968, 0.0301, 0.5755], ["H", "2i", 0.3562, 0.4941, 0.68], ["H", "2i", 0.3568, 0.3477, 0.0009], ["H", "2i", 0.3872, 0.6271, 0.3202], ["H", "2i", 0.3502, 0.0793, 0.1158], ["H", "2i", 0.3857, 0.2515, 0.3398], ["H", "2i", 0.4378, 0.8098, 0.5069], ["H", "2i", 0.4771, 0.5413, 0.1221], ["H", "2i", 0.5101, 0.1456, 0.9545], ["P", "2i", 0.1727, 0.2795, 0.7498], ["N", "2i", 0.3142, 0.2309, 0.8196], ["N", "2i", 0.3866, 0.4183, 0.0942]], "relaxed_in": "r²SCAN+rVV10", "starting_structure": "a measured one from the Crystallography Open Database"}, "values": {"filled_shells": {"C 2p": {"electrons_per_atom": 3.0, "centre_eV": -5.12, "lower_mark_eV": -9.2, "upper_mark_eV": -1.4}, "H 1s": {"electrons_per_atom": 0.6, "centre_eV": -6.05, "lower_mark_eV": -9.4, "upper_mark_eV": -3.7}, "P 3p": {"electrons_per_atom": 1.8, "centre_eV": -5.64, "lower_mark_eV": -7.8, "upper_mark_eV": -3.8}, "N 2p": {"electrons_per_atom": 4.1, "centre_eV": -4.28, "lower_mark_eV": -9.3, "upper_mark_eV": -0.1}}, "shares_within_0.3_eV_of_the_valence_band_top_percent": {"C 2p": 60, "N 2p": 36, "P 3p": 1, "H 1s": 1, "the rest": 3}, "shares_within_0.3_eV_of_the_conduction_band_bottom_percent": {"C 2p": 87, "H 1s": 3, "the rest": 9}, "shares_of_the_highest_filled_state_percent": {"C 2p": 59, "N 2p": 38, "the rest": 2}, "shares_of_the_lowest_empty_state_percent": {"C 2p": 83, "H 1s": 4, "N 2p": 1, "P 3p": 1, "the rest": 11}}, "ground_state": {"method": "r²SCAN+rVV10", "program": "our DFT code", "energy_above_hull_meV_per_atom": 122, "magnetic_order": "none"}, "notes_on_the_results": {"notes": ["The remaining notes are on the crystal's structure and ground state.", "Its volume ends 8% smaller than in the measured structure from which it began. The calculation leaves out thermal and zero-point expansion."]}, "run_times": {"this_property": ["Our DFT code, r²SCAN+rVV10 single point with density of states (78 atoms, 48 k-points, 384-point k-mesh for the density of states): 5.7 min on 16 vCPUs (Intel Xeon)."]}}